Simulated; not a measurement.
{"formula": "Sc4Pd15Sn", "space_group": "P4/mmm", "property": "Mössbauer parameters", "of": {"nucleus": "119Sn"}, "method": {"name": "r²SCAN", "program": "dft", "known_error": "In our tests its isomer shifts missed 27 measured ones by 0.12 mm/s on average, and its splittings were typically a quarter off, and too large for tin(II)."}, "notes": ["The parameters are for atoms at rest. Velocities are for the γ ray of 23.87 keV. The splitting has the sign of eQVzz, for the excited level's tabulated quadrupole moment Q of −132 mb (Stone, IAEA, INDC(NDS)-0833, 2021).", "The isomer shift is against CaSnO₃ or SnO₂, from the density at the nucleus by a straight line that is fitted to the measured shifts of 27 sites. How well it ranks similar crystals hasn't been tested.", "Spin–orbit coupling is left out, which can move the gradients at and beside Sn. In our tests it moved some heavy elements' by next to nothing, and Bi's in Bi₂Se₃ by over half."], "caution": "Some of these results are doubtful; see the notes after them.", "values": {"sites": {"Sn": {"isomer_shift_mm_per_s": 1.74, "quadrupole_splitting_mm_per_s": 0.01}}}, "structure": {"cell": {"a": 3.984, "c": 19.859}, "sites": [["Sc", "2g", 0, 0, 0.2012], ["Sc", "2g", 0, 0, 0.4005], ["Pd", "1c", 0.5, 0.5, 0], ["Pd", "2e", 0, 0.5, 0.5], ["Pd", "2h", 0.5, 0.5, 0.2002], ["Pd", "2h", 0.5, 0.5, 0.4], ["Pd", "4i", 0, 0.5, 0.1007], ["Pd", "4i", 0, 0.5, 0.3005], ["Sn", "1a", 0, 0, 0]], "relaxed_in": "r²SCAN", "starting_structure": "a guess, made by putting other elements into another crystal's structure, and relaxing or resizing it with learned potentials"}, "ground_state": {"method": "r²SCAN", "program": "dft", "energy_above_hull_meV_per_atom": 0, "magnetic_order": "none"}, "notes_on_the_results": {"notes": ["At Sn, a coarser mesh of k-points changes the quadrupole splitting by 0.01 mm/s.", "So its gradient, in 10²¹ V/m², isn't given as a value: Vzz = −0.099 along c and η = 0.", "By Löwdin's projections, Sn's valence shell holds 1.44 s and 2.48 p electrons, of which the p orbital along the axis of Vzz holds 0.84 electrons, and the two across it 0.82 each on average. These counts move charge from anions to cations, so they compare only between sites with like neighbours, and to about 0.03 electron. In our tests an imbalance of under 0.2 electron followed the gradient poorly. In a few test crystals an s electron was worth about +3.6 mm/s of shift, and a p electron −0.4."]}, "run_times": {"this_property": ["r²SCAN single point with electric field gradients, 2 runs (20 atoms): 17 s (324 k-points) and 43 s (576 k-points) on 16 vCPUs (Intel Xeon).", "r²SCAN single point (20 atoms, 676 k-points): 64 s on 16 vCPUs (Intel Xeon).", "Together these used 33 vCPU-minutes."]}}